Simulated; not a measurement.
{"formula": "Y4PdSe3", "space_group": "Cmmm", "property": "plasma frequency and Fermi velocity", "method": {"name": "r²SCAN", "program": "The DFT code and BoltzTraP2 26.3.1", "known_error": "In our tests on 28 metals, its plasma frequencies missed the measured ones by 13% in the median and were mostly too high, most of all in the magnets Fe and FeSn, at 1.7 and 2.6 times the measured."}, "notes": ["BoltzTraP2 interpolated the bands from 1233 irreducible k-points. The sums over the Fermi surface are at 300 K, without spin–orbit coupling. The plasma frequency is Drude's, unscreened. All electrons are taken to have one mean free path λ, which isn't calculated. Correlations that make electrons heavier are left out."], "structure": {"cell": {"a": 8.288, "b": 11.65, "c": 4.019}, "sites": [["Y", "4g", 0.2643, 0, 0], ["Y", "4j", 0, 0.2536, 0.5], ["Pd", "2c", 0.5, 0, 0.5], ["Se", "2d", 0, 0, 0.5], ["Se", "4e", 0.25, 0.25, 0]], "relaxed_in": "r²SCAN", "starting_structure": "a calculated one from the Alexandria database"}, "values": {"plasma_frequency_eV": 2.85, "rms_fermi_velocity_1e5_m_per_s": 3.98, "resistivity_times_mean_free_path_1e-16_ohm_m2": 25.4, "lowest_plasma_frequency_eV": 2.54, "highest_plasma_frequency_eV": 3.28, "resistivity_times_mean_free_path_along_best_axis_1e-16_ohm_m2": 19.6, "resistivity_times_mean_free_path_along_worst_axis_1e-16_ohm_m2": 31.4}, "ground_state": {"method": "r²SCAN", "program": "dft", "energy_above_hull_meV_per_atom": 31, "magnetic_order": "none"}, "notes_on_the_results": {"notes": ["The plasma frequency is 3.28 eV along a, 2.66 along c and 2.54 along b, with a root mean square of 2.85. On their own k-mesh, these sums have 0.47 states per eV and atom at the Fermi level.", "The resistivity times λ is 19.6 × 10⁻¹⁶ Ω m² along a, 28.3 along c and 31.4 along b, with a harmonic mean of 25.4."]}, "run_times": {"this_property": ["r²SCAN single point with band energies (8 atoms, 240 k-points, bands at 74 k-points): 21 s on 4 vCPUs (AMD EPYC).", "r²SCAN single point with band energies, 6 runs (8 atoms, 240 k-points): from 10 s (bands at 185 k-points) to 30 s (bands at 1,233 k-points) on 16 vCPUs (AMD EPYC), summing to 2.0 min.", "BoltzTraP2, band interpolation and Boltzmann transport, 4 runs (8 atoms): from 3 s (5 bands, 185 irreducible k-points) to 8 s (5 bands, 1,233 irreducible k-points) on 4 vCPUs (AMD EPYC), summing to 19 s.", "Together these used 35 vCPU-minutes."]}}